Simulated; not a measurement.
{"formula": "Sr2ZnSbAs", "space_group": "P2_1/m", "property": "band gap under pressure", "method": {"name": "r²SCAN+rVV10, from cells of slightly less and more volume with the shape and atoms relaxed, at 0 K", "program": "dft", "known_error": "In our tests of r²SCAN on nine mostly stiff crystals without moments, the gap's dE/d ln V was on average 1.0 eV from the measured one and its dE/dP 7 meV per GPa, though a soft crystal's error per GPa can be many times that."}, "notes": ["The slopes leave out spin–orbit coupling, which can change them.", "The remaining notes are on the crystal's structure and ground state.", "Without spin–orbit coupling, a narrow gap in r²SCAN+rVV10 of a compound of Sb, Te, Hg or Tl can be too wide as well as too narrow."], "structure": {"cell": {"a": 7.617, "b": 4.459, "c": 9.41, "beta": 106.49}, "sites": [["Sr", "2e", 0.1884, 0.25, 0.3991], ["Sr", "2e", 0.2304, 0.25, 0.9683], ["Zn", "2e", 0.5075, 0.25, 0.7343], ["Sb", "2e", 0.6929, 0.25, 0.3028], ["As", "2e", 0.8269, 0.25, 0.8234]], "relaxed_in": "r²SCAN+rVV10", "starting_structure": "a calculated one from the Alexandria database"}, "values": {"gap_slope_with_pressure_meV_per_GPa": -54.8, "gap_slope_with_log_volume_eV": 1.88, "least_direct_gap_slope_with_log_volume_eV": 2.49, "hydrostatic_bulk_modulus_GPa": 34.3}, "ground_state": {"method": "r²SCAN+rVV10", "program": "dft", "energy_above_hull_meV_per_atom": 41, "band_gap_eV": 0.62, "band_gap_with_spin_orbit_eV": 0.58, "magnetic_order": "none"}, "notes_on_the_results": {"notes": ["With 2% less and more volume (steps of 0.02 in ln V), and the shape and atoms relaxed, the pressure changes by +0.71 and −0.67 GPa, which is a bulk modulus of 34.3 GPa. Each 1% of volume changes a by 0.50%, b by 0.16% and c by 0.45%, and the angles too.", "The r²SCAN+rVV10 gap changes by −38 meV when squeezed and by +38 meV when stretched, so dE/d ln V is 1.88 eV and dE/dP is −54.8 meV per GPa.", "The least direct gap changes by −51 meV when squeezed and by +49 meV when stretched, so its dE/d ln V is 2.49 eV and its dE/dP is −72.5 meV per GPa."]}, "run_times": {"this_property": ["r²SCAN+rVV10 relaxation in a fixed cell, 9 runs (10 atoms, 120 k-points): from 9 s (3 steps) to 25 s (5 steps) on 16 vCPUs, summing to 2.5 min.", "r²SCAN+rVV10 single point with band energies, 3 runs (10 atoms, 72 k-points): from 10 s (bands at 50 k-points) to 12 s (bands at 63 k-points) on 16 vCPUs (Intel Xeon), summing to 33 s.", "Together these used 50 vCPU-minutes."]}}